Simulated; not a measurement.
{"series": "on several surfaces: first HfBr₄ binds at X–H and loses Br as HBr; and in this step H₂O replaces the grafted group's Br with OH, releasing HBr", "what_changes": "the surface", "about": "These values are gathered from the members' own records, and the series may have further members that aren't given here. A pair of members is compared in the methods that have both. The methods disagree on it if two put it in opposite orders, each by more than any stated margin, and it's otherwise too close to tell if one is within that margin. Signs are counted likewise. A percentage is null where the mean size is within the margin. Agreement between methods doesn't show that they're right.", "quantities": [{"quantity": "the barrier from the lowest earlier minimum on the surface to the saddle, in eV", "methods_and_checks": ["Plane-wave PAW DFT on slabs in the DFT code, with no zero-point terms. A learned potential proposed the structures, r²SCAN+rVV10 converged them, and any other method is a single point on those. This sort of step missed our check against measurements. Against 4 measured apparent activation energies, of silanes with silica's OH and of water with Al–CH₃, with zero-point terms added, r²SCAN+rVV10 was off by 0.27 eV on average (31% of their mean size), and too low in 2. On the same structures the error was 0.26 eV (30%) in HSE06-D3(BJ), 0.28 eV (33%) in rev-vdW-DF2, 0.48 eV (56%) in RPBE. Of 5 differences over 0.3 eV between those cases, r²SCAN+rVV10 had the right sign in 3, and was off by 0.45 eV (55%) on average. One reference was measured in supercritical CO₂, and one is our slope through two measured rates. No barrier of a metal precursor, or on a nitride, was checked. As a rough test of energies, one molecule's ligand exchanges in r²SCAN+rVV10 released this share of a whole cycle's measured heat, which includes the film's condensation: 72% for Al₂O₃. RPBE has no dispersion term, so can put a state that dispersion binds, as it does a large adsorbed molecule, far too high. The methods' agreement is therefore also counted without it."], "members": [{"member": "hydroxylated monoclinic HfO₂(-111), with 2.3 terminal OH and 2.3 bridging OH per nm²", "note": "Its own record lists a doubt. It counts from the gas bound at another site.", "r²SCAN+rVV10": 1.65, "HSE06-D3(BJ)": 1.68, "rev-vdW-DF2": 1.58, "RPBE": 1.58, "ωB97M-V": 1.58}, {"member": "α-cristobalite SiO₂(101) with 4.9 single silanols per nm²", "r²SCAN+rVV10": 1.06, "HSE06-D3(BJ)": 1.08, "rev-vdW-DF2": 0.95, "RPBE": 0.84, "ωB97M-V": 1.07}], "agreement": {"margin": 0.03, "all methods but RPBE": {"on_each_member's_sign": {"agree": 2, "disagree": 0}, "on_each_pair's_order": {"agree": 1, "disagree": 0}}, "all methods": {"on_each_member's_sign": {"agree": 2, "disagree": 0}, "on_each_pair's_order": {"agree": 1, "disagree": 0}}, "HSE06-D3(BJ) against r²SCAN+rVV10": {"on_each_member's_sign": {"agree": 2, "disagree": 0}, "on_each_pair's_order": {"agree": 1, "disagree": 0}, "mean_difference": 0.025, "mean_absolute_difference_as_percent_of_the_mean_size": 1.8, "mean_absolute_difference_in_changes_between_members_as_percent_of_their_mean_size": 1.7}, "rev-vdW-DF2 against r²SCAN+rVV10": {"on_each_member's_sign": {"agree": 2, "disagree": 0}, "on_each_pair's_order": {"agree": 1, "disagree": 0}, "mean_difference": -0.09, "mean_absolute_difference_as_percent_of_the_mean_size": 6.6, "mean_absolute_difference_in_changes_between_members_as_percent_of_their_mean_size": 6.8}, "ωB97M-V against r²SCAN+rVV10": {"on_each_member's_sign": {"agree": 2, "disagree": 0}, "on_each_pair's_order": {"agree": 1, "disagree": 0}, "mean_difference": -0.03, "mean_absolute_difference_as_percent_of_the_mean_size": 3.0, "mean_absolute_difference_in_changes_between_members_as_percent_of_their_mean_size": 13.6}, "RPBE against r²SCAN+rVV10": {"on_each_member's_sign": {"agree": 2, "disagree": 0}, "on_each_pair's_order": {"agree": 1, "disagree": 0}, "mean_difference": -0.145, "mean_absolute_difference_as_percent_of_the_mean_size": 10.7, "mean_absolute_difference_in_changes_between_members_as_percent_of_their_mean_size": 25.4}}}, {"quantity": "the largest rise on the whole way from the reactants to the products, any desorption included, in eV", "methods_and_checks": ["Plane-wave PAW DFT on slabs in the DFT code, with no zero-point terms. A learned potential proposed the structures, r²SCAN+rVV10 converged them, and any other method is a single point on those. This sort of step missed our check against measurements. Against 4 measured apparent activation energies, of silanes with silica's OH and of water with Al–CH₃, with zero-point terms added, r²SCAN+rVV10 was off by 0.27 eV on average (31% of their mean size), and too low in 2. On the same structures the error was 0.26 eV (30%) in HSE06-D3(BJ), 0.28 eV (33%) in rev-vdW-DF2, 0.48 eV (56%) in RPBE. Of 5 differences over 0.3 eV between those cases, r²SCAN+rVV10 had the right sign in 3, and was off by 0.45 eV (55%) on average. One reference was measured in supercritical CO₂, and one is our slope through two measured rates. No barrier of a metal precursor, or on a nitride, was checked. As a rough test of energies, one molecule's ligand exchanges in r²SCAN+rVV10 released this share of a whole cycle's measured heat, which includes the film's condensation: 72% for Al₂O₃. RPBE has no dispersion term, so can put a state that dispersion binds, as it does a large adsorbed molecule, far too high. The methods' agreement is therefore also counted without it."], "members": [{"member": "hydroxylated monoclinic HfO₂(-111), with 2.3 terminal OH and 2.3 bridging OH per nm²", "note": "Its own record lists a doubt. It counts from the gas bound at another site.", "r²SCAN+rVV10": 1.95, "HSE06-D3(BJ)": 2.04, "rev-vdW-DF2": 1.72, "RPBE": 1.58, "ωB97M-V": 1.83}, {"member": "α-cristobalite SiO₂(101) with 4.9 single silanols per nm²", "r²SCAN+rVV10": 1.29, "HSE06-D3(BJ)": 1.27, "rev-vdW-DF2": 1.1, "RPBE": 0.87, "ωB97M-V": 1.26}], "agreement": {"margin": 0.03, "all methods but RPBE": {"on_each_member's_sign": {"agree": 2, "disagree": 0}, "on_each_pair's_order": {"agree": 1, "disagree": 0}}, "all methods": {"on_each_member's_sign": {"agree": 2, "disagree": 0}, "on_each_pair's_order": {"agree": 1, "disagree": 0}}, "HSE06-D3(BJ) against r²SCAN+rVV10": {"on_each_member's_sign": {"agree": 2, "disagree": 0}, "on_each_pair's_order": {"agree": 1, "disagree": 0}, "mean_difference": 0.035, "mean_absolute_difference_as_percent_of_the_mean_size": 3.4, "mean_absolute_difference_in_changes_between_members_as_percent_of_their_mean_size": 16.7}, "rev-vdW-DF2 against r²SCAN+rVV10": {"on_each_member's_sign": {"agree": 2, "disagree": 0}, "on_each_pair's_order": {"agree": 1, "disagree": 0}, "mean_difference": -0.21, "mean_absolute_difference_as_percent_of_the_mean_size": 13.0, "mean_absolute_difference_in_changes_between_members_as_percent_of_their_mean_size": 6.1}, "ωB97M-V against r²SCAN+rVV10": {"on_each_member's_sign": {"agree": 2, "disagree": 0}, "on_each_pair's_order": {"agree": 1, "disagree": 0}, "mean_difference": -0.075, "mean_absolute_difference_as_percent_of_the_mean_size": 4.6, "mean_absolute_difference_in_changes_between_members_as_percent_of_their_mean_size": 13.6}, "RPBE against r²SCAN+rVV10": {"on_each_member's_sign": {"agree": 2, "disagree": 0}, "on_each_pair's_order": {"agree": 1, "disagree": 0}, "mean_difference": -0.395, "mean_absolute_difference_as_percent_of_the_mean_size": 24.4, "mean_absolute_difference_in_changes_between_members_as_percent_of_their_mean_size": 7.6}}}, {"quantity": "the saddle's energy from the gas, in eV", "methods_and_checks": ["Plane-wave PAW DFT on slabs in the DFT code, with no zero-point terms. A learned potential proposed the structures, r²SCAN+rVV10 converged them, and any other method is a single point on those. This sort of step missed our check against measurements. Against 4 measured apparent activation energies, of silanes with silica's OH and of water with Al–CH₃, with zero-point terms added, r²SCAN+rVV10 was off by 0.27 eV on average (31% of their mean size), and too low in 2. On the same structures the error was 0.26 eV (30%) in HSE06-D3(BJ), 0.28 eV (33%) in rev-vdW-DF2, 0.48 eV (56%) in RPBE. Of 5 differences over 0.3 eV between those cases, r²SCAN+rVV10 had the right sign in 3, and was off by 0.45 eV (55%) on average. One reference was measured in supercritical CO₂, and one is our slope through two measured rates. No barrier of a metal precursor, or on a nitride, was checked. As a rough test of energies, one molecule's ligand exchanges in r²SCAN+rVV10 released this share of a whole cycle's measured heat, which includes the film's condensation: 72% for Al₂O₃. RPBE has no dispersion term, so can put a state that dispersion binds, as it does a large adsorbed molecule, far too high. The methods' agreement is therefore also counted without it."], "members": [{"member": "hydroxylated monoclinic HfO₂(-111), with 2.3 terminal OH and 2.3 bridging OH per nm²", "note": "Its own record lists a doubt. ", "r²SCAN+rVV10": 0.03, "HSE06-D3(BJ)": 0.09, "rev-vdW-DF2": 0.13, "RPBE": 0.64, "ωB97M-V": 0.07}, {"member": "α-cristobalite SiO₂(101) with 4.9 single silanols per nm²", "r²SCAN+rVV10": 0.03, "HSE06-D3(BJ)": 0.14, "rev-vdW-DF2": 0.04, "RPBE": 0.32, "ωB97M-V": 0.06}], "agreement": {"margin": 0.03, "all methods but RPBE": {"on_each_member's_sign": {"agree": 0, "disagree": 0, "too_close_to_tell": 2}, "on_each_pair's_order": {"agree": 0, "disagree": 1}}, "all methods": {"on_each_member's_sign": {"agree": 0, "disagree": 0, "too_close_to_tell": 2}, "on_each_pair's_order": {"agree": 0, "disagree": 1}}, "HSE06-D3(BJ) against r²SCAN+rVV10": {"on_each_member's_sign": {"agree": 0, "disagree": 0, "too_close_to_tell": 2}, "on_each_pair's_order": {"agree": 0, "disagree": 0, "too_close_to_tell": 1}, "mean_difference": 0.085, "mean_absolute_difference_as_percent_of_the_mean_size": null, "mean_absolute_difference_in_changes_between_members_as_percent_of_their_mean_size": null}, "rev-vdW-DF2 against r²SCAN+rVV10": {"on_each_member's_sign": {"agree": 0, "disagree": 0, "too_close_to_tell": 2}, "on_each_pair's_order": {"agree": 0, "disagree": 0, "too_close_to_tell": 1}, "mean_difference": 0.055, "mean_absolute_difference_as_percent_of_the_mean_size": null, "mean_absolute_difference_in_changes_between_members_as_percent_of_their_mean_size": null}, "ωB97M-V against r²SCAN+rVV10": {"on_each_member's_sign": {"agree": 0, "disagree": 0, "too_close_to_tell": 2}, "on_each_pair's_order": {"agree": 0, "disagree": 0, "too_close_to_tell": 1}, "mean_difference": 0.035, "mean_absolute_difference_as_percent_of_the_mean_size": null, "mean_absolute_difference_in_changes_between_members_as_percent_of_their_mean_size": null}, "RPBE against r²SCAN+rVV10": {"on_each_member's_sign": {"agree": 0, "disagree": 0, "too_close_to_tell": 2}, "on_each_pair's_order": {"agree": 0, "disagree": 0, "too_close_to_tell": 1}, "mean_difference": 0.45, "mean_absolute_difference_as_percent_of_the_mean_size": null, "mean_absolute_difference_in_changes_between_members_as_percent_of_their_mean_size": null}}}, {"quantity": "the adsorption energy, in eV", "methods_and_checks": ["Plane-wave PAW DFT on slabs in the DFT code, with no zero-point terms. A learned potential proposed the structures, r²SCAN+rVV10 converged them, and any other method is a single point on those. This sort of step missed our check against measurements. Against 4 measured apparent activation energies, of silanes with silica's OH and of water with Al–CH₃, with zero-point terms added, r²SCAN+rVV10 was off by 0.27 eV on average (31% of their mean size), and too low in 2. On the same structures the error was 0.26 eV (30%) in HSE06-D3(BJ), 0.28 eV (33%) in rev-vdW-DF2, 0.48 eV (56%) in RPBE. Of 5 differences over 0.3 eV between those cases, r²SCAN+rVV10 had the right sign in 3, and was off by 0.45 eV (55%) on average. One reference was measured in supercritical CO₂, and one is our slope through two measured rates. No barrier of a metal precursor, or on a nitride, was checked. As a rough test of energies, one molecule's ligand exchanges in r²SCAN+rVV10 released this share of a whole cycle's measured heat, which includes the film's condensation: 72% for Al₂O₃. RPBE has no dispersion term, so can put a state that dispersion binds, as it does a large adsorbed molecule, far too high. The methods' agreement is therefore also counted without it."], "members": [{"member": "hydroxylated monoclinic HfO₂(-111), with 2.3 terminal OH and 2.3 bridging OH per nm²", "note": "Its own record lists a doubt. In its adsorbed state a bond of the surface's own has already changed.", "r²SCAN+rVV10": -1.63, "HSE06-D3(BJ)": -1.59, "rev-vdW-DF2": -1.45, "RPBE": -0.94, "ωB97M-V": -1.51}, {"member": "α-cristobalite SiO₂(101) with 4.9 single silanols per nm²", "r²SCAN+rVV10": -1.04, "HSE06-D3(BJ)": -0.94, "rev-vdW-DF2": -0.91, "RPBE": -0.51, "ωB97M-V": -1.0}], "agreement": {"margin": 0.03, "all methods but RPBE": {"on_each_member's_sign": {"agree": 2, "disagree": 0}, "on_each_pair's_order": {"agree": 1, "disagree": 0}}, "all methods": {"on_each_member's_sign": {"agree": 2, "disagree": 0}, "on_each_pair's_order": {"agree": 1, "disagree": 0}}, "HSE06-D3(BJ) against r²SCAN+rVV10": {"on_each_member's_sign": {"agree": 2, "disagree": 0}, "on_each_pair's_order": {"agree": 1, "disagree": 0}, "mean_difference": 0.07, "mean_absolute_difference_as_percent_of_the_mean_size": 5.2, "mean_absolute_difference_in_changes_between_members_as_percent_of_their_mean_size": 10.2}, "rev-vdW-DF2 against r²SCAN+rVV10": {"on_each_member's_sign": {"agree": 2, "disagree": 0}, "on_each_pair's_order": {"agree": 1, "disagree": 0}, "mean_difference": 0.155, "mean_absolute_difference_as_percent_of_the_mean_size": 11.6, "mean_absolute_difference_in_changes_between_members_as_percent_of_their_mean_size": 8.5}, "ωB97M-V against r²SCAN+rVV10": {"on_each_member's_sign": {"agree": 2, "disagree": 0}, "on_each_pair's_order": {"agree": 1, "disagree": 0}, "mean_difference": 0.08, "mean_absolute_difference_as_percent_of_the_mean_size": 6.0, "mean_absolute_difference_in_changes_between_members_as_percent_of_their_mean_size": 13.6}, "RPBE against r²SCAN+rVV10": {"on_each_member's_sign": {"agree": 2, "disagree": 0}, "on_each_pair's_order": {"agree": 1, "disagree": 0}, "mean_difference": 0.61, "mean_absolute_difference_as_percent_of_the_mean_size": 45.7, "mean_absolute_difference_in_changes_between_members_as_percent_of_their_mean_size": 27.1}}}, {"quantity": "the reaction energy, in eV", "methods_and_checks": ["Plane-wave PAW DFT on slabs in the DFT code, with no zero-point terms. A learned potential proposed the structures, r²SCAN+rVV10 converged them, and any other method is a single point on those. This sort of step missed our check against measurements. Against 4 measured apparent activation energies, of silanes with silica's OH and of water with Al–CH₃, with zero-point terms added, r²SCAN+rVV10 was off by 0.27 eV on average (31% of their mean size), and too low in 2. On the same structures the error was 0.26 eV (30%) in HSE06-D3(BJ), 0.28 eV (33%) in rev-vdW-DF2, 0.48 eV (56%) in RPBE. Of 5 differences over 0.3 eV between those cases, r²SCAN+rVV10 had the right sign in 3, and was off by 0.45 eV (55%) on average. One reference was measured in supercritical CO₂, and one is our slope through two measured rates. No barrier of a metal precursor, or on a nitride, was checked. As a rough test of energies, one molecule's ligand exchanges in r²SCAN+rVV10 released this share of a whole cycle's measured heat, which includes the film's condensation: 72% for Al₂O₃. RPBE has no dispersion term, so can put a state that dispersion binds, as it does a large adsorbed molecule, far too high. The methods' agreement is therefore also counted without it."], "members": [{"member": "hydroxylated monoclinic HfO₂(-111), with 2.3 terminal OH and 2.3 bridging OH per nm²", "note": "Its own record lists a doubt.", "r²SCAN+rVV10": -0.05, "HSE06-D3(BJ)": 0.06, "rev-vdW-DF2": -0.07, "RPBE": -0.14, "ωB97M-V": 0.08}, {"member": "α-cristobalite SiO₂(101) with 4.9 single silanols per nm²", "r²SCAN+rVV10": 0.25, "HSE06-D3(BJ)": 0.33, "rev-vdW-DF2": 0.18, "RPBE": 0.07, "ωB97M-V": 0.26}], "agreement": {"margin": 0.03, "all methods but RPBE": {"on_each_member's_sign": {"agree": 1, "disagree": 1}, "on_each_pair's_order": {"agree": 1, "disagree": 0}}, "all methods": {"on_each_member's_sign": {"agree": 1, "disagree": 1}, "on_each_pair's_order": {"agree": 1, "disagree": 0}}, "HSE06-D3(BJ) against r²SCAN+rVV10": {"on_each_member's_sign": {"agree": 1, "disagree": 1}, "on_each_pair's_order": {"agree": 1, "disagree": 0}, "mean_difference": 0.095, "mean_absolute_difference_as_percent_of_the_mean_size": 63.3, "mean_absolute_difference_in_changes_between_members_as_percent_of_their_mean_size": 10.0}, "rev-vdW-DF2 against r²SCAN+rVV10": {"on_each_member's_sign": {"agree": 2, "disagree": 0}, "on_each_pair's_order": {"agree": 1, "disagree": 0}, "mean_difference": -0.045, "mean_absolute_difference_as_percent_of_the_mean_size": 30.0, "mean_absolute_difference_in_changes_between_members_as_percent_of_their_mean_size": 16.7}, "ωB97M-V against r²SCAN+rVV10": {"on_each_member's_sign": {"agree": 1, "disagree": 1}, "on_each_pair's_order": {"agree": 1, "disagree": 0}, "mean_difference": 0.07, "mean_absolute_difference_as_percent_of_the_mean_size": 46.7, "mean_absolute_difference_in_changes_between_members_as_percent_of_their_mean_size": 40.0}, "RPBE against r²SCAN+rVV10": {"on_each_member's_sign": {"agree": 2, "disagree": 0}, "on_each_pair's_order": {"agree": 1, "disagree": 0}, "mean_difference": -0.135, "mean_absolute_difference_as_percent_of_the_mean_size": 90.0, "mean_absolute_difference_in_changes_between_members_as_percent_of_their_mean_size": 30.0}}}]}